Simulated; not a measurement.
{"formula": "LaY3Al8", "space_group": "P3m1", "property": "electric field gradients and quadrupole couplings", "method": {"name": "r²SCAN", "program": "dft", "known_error": "In our tests on 74 crystals, 83 quadrupole couplings of various elements lay typically 10% from the measured ones, and within 25% four times in five, though small ones can be far off."}, "notes": ["The gradients are for atoms at rest. Vzz is the tensor's principal value of largest size. A coupling is the size of eQVzz/h, for the isotope's tabulated quadrupole moment Q (Stone, IAEA, INDC(NDS)-0833, 2021). A site's number counts its element's sites in the structure's order."], "caution": "Some of these results are doubtful; see the notes after them.", "structure": {"cell": {"a": 5.579, "c": 9.261}, "sites": [["La", "1a", 0, 0, 0], ["Y", "1a", 0, 0, 0.3631], ["Y", "1b", "1/3", "2/3", 0.4977], ["Y", "1b", "1/3", "2/3", 0.8639], ["Al", "1c", "2/3", "1/3", 0.4346], ["Al", "1c", "2/3", "1/3", 0.9298], ["Al", "3d", 0.4965, 0.5035, 0.1879], ["Al", "3d", 0.8368, 0.1632, 0.6775]], "relaxed_in": "r²SCAN", "starting_structure": "a calculated one from the Alexandria database"}, "values": {"sites": {"La": {"Vzz_1e21_V_per_m2": 0.0}, "Y1": {"Vzz_1e21_V_per_m2": 1.67, "asymmetry": 0.0}, "Y2": {"Vzz_1e21_V_per_m2": -1.07, "asymmetry": 0.0}, "Y3": {"Vzz_1e21_V_per_m2": -2.14, "asymmetry": 0.0}, "Al1": {"Vzz_1e21_V_per_m2": 1.68, "asymmetry": 0.0, "Vzz_axis": "along c", "isotope": "27Al", "quadrupole_coupling_size_MHz": 5.97, "highest_NQR_line_MHz": 1.79}, "Al2": {"Vzz_1e21_V_per_m2": 2.32, "asymmetry": 0.0, "Vzz_axis": "along c", "isotope": "27Al", "quadrupole_coupling_size_MHz": 8.24, "highest_NQR_line_MHz": 2.47}, "Al3": {"Vzz_1e21_V_per_m2": -1.12, "asymmetry": 0.88, "Vzz_axis": "at right angles to c", "isotope": "27Al", "quadrupole_coupling_size_MHz": 3.98, "highest_NQR_line_MHz": 1.07}, "Al4": {"Vzz_1e21_V_per_m2": 0.87, "asymmetry": 0.16, "Vzz_axis": "at right angles to c", "isotope": "27Al", "quadrupole_coupling_size_MHz": 3.09, "highest_NQR_line_MHz": 0.923}}}, "ground_state": {"method": "r²SCAN", "program": "dft", "energy_above_hull_meV_per_atom": 28, "magnetic_order": "none"}, "notes_on_the_results": {"notes": ["By Löwdin's projections, Al1's p orbital along the axis of Vzz holds 0.63 electrons, and the two across it 0.83 each on average; Al2's p orbital along the axis of Vzz holds 0.60 electrons, and the two across it 0.80 each on average; Al3's p orbital along the axis of Vzz holds 0.81 electrons, and the two across it 0.73 each on average. These counts move charge from anions to cations, so they compare only between sites with like neighbours, and to about 0.03 electron. In our tests such counts followed large changes of a gradient, but not always those of about 10%.", "At La, Vzz is under 0.005 in size, and is counted as zero.", "At Y1, Y2 and Y3, a coarser mesh of k-points may change the gradient by up to a quarter, or by 0.04 × 10²¹ V/m² where it is small.", "Where the asymmetry is near 1, Vzz's sign and axis say little.", "The remaining notes are on the crystal's structure and ground state.", "Another structure of this formula, one from Alexandria in space group R3m, lies 13 meV per atom below the crystal."]}, "run_times": {"this_property": ["r²SCAN single point with electric field gradients (12 atoms, 972 k-points): 13 s on 16 vCPUs (Intel Xeon).", "r²SCAN single point with electric field gradients (12 atoms, 450 k-points): 18 s on 4 vCPUs (AMD EPYC).", "r²SCAN single point (12 atoms, 450 k-points): 34 s on 4 vCPUs (Intel Xeon).", "Together these used 6.9 vCPU-minutes."]}}